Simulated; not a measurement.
{"formula": "Rb4PdP2S8", "space_group": "P-1", "property": "band gap", "method": {"name": "HSE06, without phonons or spin–orbit coupling, but for the values that name the coupling", "program": "dft", "known_error": "In our tests on nine compounds of Pd, Pt or Ir without moments, none an oxide, fluoride or chloride, HSE06 missed the measured gap by 0.3 eV on average, either way."}, "notes": ["HSE06's band edges were sought on its k-mesh, at points where the ground state's bands lie at or near their edges, and where its own levels pointed to a narrower gap. So a place that symmetry doesn't fix is usually taken from those bands, and is only rough.", "Coordinates of k are in the reciprocal axes of the conventional cell."], "values": {"band_gap_eV": 2.85, "gap_type": "indirect", "valence_top_at": "Γ", "conduction_bottom_at": "near k = (0.38, 0.31, −0.17)", "least_direct_gap_eV": 2.96, "least_direct_gap_at": "zone-boundary point k = (0.5, 0, 0)", "band_gap_with_spin_orbit_eV": 2.85}, "structure": {"cell": {"a": 6.633, "b": 7.009, "c": 9.164, "alpha": 88.41, "beta": 75.22, "gamma": 82.86}, "sites": [["Rb", "2i", 0.2858, 0.7621, 0.4904], ["Rb", "2i", 0.2986, 0.309, 0.1239], ["Pd", "1a", 0, 0, 0], ["P", "2i", 0.1593, 0.2626, 0.728], ["S", "2i", 0.1448, 0.7985, 0.1651], ["S", "2i", 0.2264, 0.5089, 0.8005], ["S", "2i", 0.2155, 0.2518, 0.5019], ["S", "2i", 0.313, 0.0243, 0.8149]], "relaxed_in": "r²SCAN+rVV10", "starting_structure": "a calculated one from the Open Quantum Materials Database"}, "ground_state": {"method": "r²SCAN+rVV10", "program": "dft", "energy_above_hull_meV_per_atom": 0, "band_gap_eV": 1.94, "magnetic_order": "none"}, "notes_on_the_results": {"notes": ["Spin–orbit coupling doesn't change the gap in r²SCAN on this structure, and so is taken not to change HSE06's."]}, "run_times": {"this_property": ["HSE06 single point with band energies (15 atoms, 32 k-points, bands at 5 k-points): 19 s on 32 vCPUs (AMD EPYC).", "r²SCAN single point (15 atoms, 24 k-points): 13 s on 4 vCPUs (Intel Xeon).", "r²SCAN single point (15 atoms, 112 k-points): 11 s on 16 vCPUs (AMD EPYC).", "r²SCAN single point with band energies, 2 runs (15 atoms, 24 k-points): 7 s (bands at 105 k-points) and 7 s (bands at 37 k-points) on 16 vCPUs (AMD EPYC).", "r²SCAN+SOC single point with band energies (15 atoms, 24 k-points, with a search for the band edges over many further k-points): 13 s on 16 vCPUs (AMD EPYC).", "Together these used 21 vCPU-minutes.", "Of these, the runs added for a study of the band edges with spin–orbit coupling (methods run: r²SCAN, r²SCAN+SOC) used 11 vCPU-minutes.", "A calculation may also rest on runs that weren't added for it."]}}